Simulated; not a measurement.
{"formula": "CdGa4P4S", "space_group": "R3m", "property": "Raman spectrum", "method": {"name": "harmonic modes at Γ, from force constants, Born charges and Raman tensors by perturbation theory in r²SCAN, with Placzek's formula for a powder's areas at 532 nm and 300 K, off resonance", "program": "The DFT code, with our own scripts for the modes, their symmetries and their areas", "known_error": "In our tests on 40 insulators, half of 110 measured Raman lines were met within 1.4%, and nine in ten within 7%; the line of largest area was the one that is measured strongest in 8 of 10 crystals (whose spectra we took from memory), and no efficiency was set against a measured one."}, "notes": ["Strongest means of largest area. Widths aren't calculated, and a narrow line may stand taller.", "Only a few kinds of bond are examined in naming a mode's motion, so it may also stretch others.", "The remaining notes are on the crystal's structure and ground state.", "The gap in r²SCAN is typically 20 to 30% too narrow, by our tests."], "caution": "Some of these results are doubtful; see the notes after them.", "structure": {"cell": {"a": 3.885, "c": 48.454}, "sites": [["Cd", "3a", 0, 0, 0], ["Ga", "3a", 0, 0, 0.1969], ["Ga", "3a", 0, 0, 0.4007], ["Ga", "3a", 0, 0, 0.5947], ["Ga", "3a", 0, 0, 0.7988], ["P", "3a", 0, 0, 0.0516], ["P", "3a", 0, 0, 0.2459], ["P", "3a", 0, 0, 0.4497], ["P", "3a", 0, 0, 0.8478], ["S", "3a", 0, 0, 0.6421]], "relaxed_in": "r²SCAN", "starting_structure": "a calculated one, made by putting other elements into a structure from the Materials Project or the Crystallography Open Database and relaxing it with the learned potential PET-OMat"}, "values": {"lines_allowed_by_symmetry": 18, "strongest_line_cm-1": 355, "strongest_line_percent_of_area": 18, "strongest_line_efficiency_1e-9_per_cm_per_sr": 180, "total_efficiency_1e-9_per_cm_per_sr": 960, "lines": [{"frequency_cm-1": 44, "symmetry": "E", "area_percent_of_strongest": null, "kinetic_energy_and_motion": "Cd 57%, Ga 23%"}, {"frequency_cm-1": 54, "symmetry": "E", "area_percent_of_strongest": "<1", "kinetic_energy_and_motion": "Ga 68%, P 28%"}, {"frequency_cm-1": 71, "symmetry": "E", "area_percent_of_strongest": 16, "kinetic_energy_and_motion": "Ga 71%, P 26%"}, {"frequency_cm-1": 82, "symmetry": "E", "area_percent_of_strongest": "<1", "kinetic_energy_and_motion": "Ga 74%, P 26%"}, {"frequency_cm-1": 119, "symmetry": "A1", "area_percent_of_strongest": 2, "kinetic_energy_and_motion": "Cd 45%, Ga 36%, P 17%"}, {"frequency_cm-1": 127, "symmetry": "A1", "area_percent_of_strongest": 6, "kinetic_energy_and_motion": "Ga 73%, P 19%"}, {"frequency_cm-1": 195, "symmetry": "A1", "area_percent_of_strongest": 4, "kinetic_energy_and_motion": "Ga 64%, Cd 26%"}, {"frequency_cm-1": 214, "symmetry": "A1", "area_percent_of_strongest": "<1", "kinetic_energy_and_motion": "Ga 92%"}, {"frequency_cm-1": 234, "symmetry": "E", "area_percent_of_strongest": 60, "kinetic_energy_and_motion": "S 83%, Cd 16%"}, {"frequency_cm-1": 337, "symmetry": "A1", "area_percent_of_strongest": 85, "kinetic_energy_and_motion": "P 52%, Ga 23%, S 21%"}, {"frequency_cm-1": 345, "symmetry": "E", "area_percent_of_strongest": 62, "kinetic_energy_and_motion": "P 70%, Ga 29%; stretches Ga–P"}, {"frequency_cm-1": 354, "symmetry": "E", "area_percent_of_strongest": 6, "kinetic_energy_and_motion": "P 74%, Ga 26%; stretches Ga–P"}, {"frequency_cm-1": 355, "symmetry": "E", "area_percent_of_strongest": 100, "kinetic_energy_and_motion": "P 72%, Ga 28%; stretches Ga–P"}, {"frequency_cm-1": 358, "symmetry": "A1", "area_percent_of_strongest": 24, "kinetic_energy_and_motion": "P 77%"}, {"frequency_cm-1": 360, "symmetry": "E", "area_percent_of_strongest": 65, "kinetic_energy_and_motion": "P 72%, Ga 28%; stretches Ga–P"}, {"frequency_cm-1": 367, "symmetry": "A1", "area_percent_of_strongest": 12, "kinetic_energy_and_motion": "P 83%; stretches Ga–P"}, {"frequency_cm-1": 377, "symmetry": "A1", "area_percent_of_strongest": 41, "kinetic_energy_and_motion": "P 76%, Ga 21%; stretches Ga–P"}, {"frequency_cm-1": 384, "symmetry": "A1", "area_percent_of_strongest": 59, "kinetic_energy_and_motion": "P 42%, S 33%, Ga 25%; stretches Ga–P"}], "optical_modes_by_where_symmetry_allows_them": {"Raman and infrared": "9A1 + 9E"}, "mean_electronic_permittivity": 8.62}, "ground_state": {"method": "r²SCAN", "program": "dft", "energy_above_hull_meV_per_atom": 21, "magnetic_order": "none"}, "notes_on_the_results": {"notes": ["Its lines under 50 cm⁻¹ aren't counted among the strongest, in the shares or in the efficiencies. They lie close to the laser's own line, and their areas go nearly as the inverse square of an unsure frequency. As calculated, and in percent of the strongest line above 50 cm⁻¹, the area is 2 at 44 cm⁻¹.", "The line at 337 cm⁻¹ is 85% as strong as the strongest, so a small error could make them change places.", "For the three strongest lines above 50 cm⁻¹, the sites with at least 15% of the kinetic energy are: P3 (53%), Ga4 (22%) and P4 (17%) in the E line at 355 cm⁻¹; P1 (35%) and S (21%) in the A1 line at 337 cm⁻¹; P2 (71%) and Ga3 (27%) in the E line at 360 cm⁻¹. An element's sites are numbered in the structure's order.", "With a least direct gap of only 1.91 eV in r²SCAN, the Raman strengths are rough, and in our test a gap of 1.2 eV gave ZnO the wrong strongest line. They grow fast as a gap narrows, so any error in the gap shows in them, and a laser of 2.33 eV that is near the real gap, or above it, gives other strengths, by resonance.", "Polar modes are given at their transverse frequencies, with only the Raman area that is scattered within about 15 cm⁻¹ of those. Their longitudinal and oblique waves scatter at other frequencies, up to 390 cm⁻¹, and are left out of the lines, the total and the shares.", "A separate calculation of its harmonic spectrum, by frozen waves, found no imaginary mode at its own wavevectors."]}, "run_times": {"this_property": ["r²SCAN DFPT Γ-point phonons, permittivity and Born charges with their ground state (10 atoms, 100 k-points, 675-point k-mesh for the density and further k-points of its own for the field's response): 76 s on 16 vCPUs (Intel Xeon).", "r²SCAN DFPT Raman tensors and χ⁽²⁾ with their ground state (10 atoms, 49 k-points, 392-point k-mesh for the density and further k-points of its own for the field's response): 9.8 min on 16 vCPUs (AMD EPYC).", "Together these used 2.9 vCPU-hours."]}}